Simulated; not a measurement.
{"formula": "C", "space_group": "R-3m", "property": "electric field gradients and quadrupole couplings", "method": {"name": "r²SCAN+rVV10", "program": "dft", "known_error": "In our tests on 74 crystals, 83 quadrupole couplings of various elements lay typically 10% from the measured ones, and within 25% four times in five, though small ones can be far off."}, "notes": ["The gradients are for atoms at rest. Vzz is the tensor's principal value of largest size."], "caution": "The crystal's structure or ground state is in some doubt; see the notes after the results.", "values": {"sites": {"C": {"Vzz_1e21_V_per_m2": 2.5, "asymmetry": 0.0, "Vzz_axis": "along c"}}}, "structure": {"cell": {"a": 2.455, "c": 10.048}, "sites": [["C", "6c", 0, 0, 0.1667]], "relaxed_in": "r²SCAN+rVV10", "starting_structure": "a calculated one from the Alexandria database"}, "ground_state": {"method": "r²SCAN+rVV10", "program": "dft", "energy_above_hull_meV_per_atom": 0, "magnetic_order": "none"}, "notes_on_the_results": {"notes": ["By Löwdin's projections, C's p orbital along the axis of Vzz holds 0.99 electrons, and the two across it 1.03 each on average. These counts move charge from anions to cations, so they compare only between sites with like neighbours, and to about 0.03 electron. In our tests an imbalance of under 0.2 electron followed the gradient poorly.", "The remaining notes are on the crystal's structure and ground state.", "The crystal's relaxation moved far from the starting structure.", "The crystal's relaxation began in space group C2/m with 2 atoms in the primitive cell, and ended within 0.03 Å of the higher symmetry of space group R-3m.", "The ground state's bands, in r²SCAN+rVV10, touch or overlap only slightly, and that functional can close a real gap."]}, "run_times": {"this_property": ["r²SCAN+rVV10 single point with electric field gradients (2 atoms, 2,560 k-points): 2 s on 4 vCPUs (AMD EPYC).", "r²SCAN+rVV10 single point (2 atoms, 2,560 k-points): 3 s on 4 vCPUs (AMD EPYC).", "Together these used 20 vCPU-seconds."]}}